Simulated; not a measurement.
{"formula": "Sr3Pd2Sn3", "space_group": "C2/m", "property": "Mössbauer parameters", "of": {"nucleus": "119Sn"}, "method": {"name": "r²SCAN", "program": "dft", "known_error": "In our tests its isomer shifts missed 27 measured ones by 0.12 mm/s on average, and its splittings were typically a quarter off, and too large for tin(II)."}, "notes": ["The parameters are for atoms at rest. Velocities are for the γ ray of 23.87 keV. The splitting has the sign of eQVzz, for the excited level's tabulated quadrupole moment Q of −132 mb (Stone, IAEA, INDC(NDS)-0833, 2021). A site's number counts its element's sites in the structure's order.", "The isomer shift is against CaSnO₃ or SnO₂, from the density at the nucleus by a straight line that is fitted to the measured shifts of 27 sites. How well it ranks similar crystals hasn't been tested.", "Spin–orbit coupling is left out, which can move the gradients at and beside Sn. In our tests it moved some heavy elements' by next to nothing, and Bi's in Bi₂Se₃ by over half.", "Where the asymmetry is near 1, the signs and Vzz's axis say little."], "values": {"sites": {"Sn1": {"isomer_shift_mm_per_s": 2.35, "quadrupole_splitting_mm_per_s": 2.38, "Vzz_1e21_V_per_m2": -28.2, "asymmetry": 0.34, "Vzz_axis": "along b"}, "Sn2": {"isomer_shift_mm_per_s": 1.94, "quadrupole_splitting_mm_per_s": 1.42, "Vzz_1e21_V_per_m2": 14.9, "asymmetry": 0.98}}, "mean_isomer_shift_mm_per_s": 2.07}, "structure": {"cell": {"a": 17.484, "b": 4.7, "c": 5.596, "beta": 100.57}, "sites": [["Sr", "2a", 0, 0, 0], ["Sr", "4i", 0.155, 0, 0.573], ["Pd", "4i", 0.2173, 0, 0.0944], ["Sn", "2d", 0, 0.5, 0.5], ["Sn", "4i", 0.3561, 0, 0.9302]], "relaxed_in": "r²SCAN", "starting_structure": "a calculated one from the Alexandria database"}, "ground_state": {"method": "r²SCAN", "program": "dft", "energy_above_hull_meV_per_atom": 65, "magnetic_order": "none"}, "notes_on_the_results": {"notes": ["At Sn2 the asymmetry is so near 1 that the quadrupole splitting and Vzz have no sign.", "By Löwdin's projections, Sn1's valence shell holds 1.48 s and 2.78 p electrons, of which the p orbital along the axis of Vzz holds 1.17 electrons, and the two across it 0.81 each on average; Sn2's valence shell holds 1.36 s and 2.90 p electrons, of which the p orbital along the axis of Vzz holds 0.90 electrons, and the two across it 1.00 each on average. These counts move charge from anions to cations, so they compare only between sites with like neighbours, and to about 0.03 electron. In our tests such counts followed large changes of a gradient, but not always those of about 10%. In a few test crystals an s electron was worth about +3.6 mm/s of shift, and a p electron −0.4.", "The remaining notes are on the crystal's structure and ground state.", "Another structure of this formula, one from Alexandria in space group Cmcm, lies 21 meV per atom below the crystal."]}, "run_times": {"this_property": ["r²SCAN single point with electric field gradients, 2 runs (8 atoms): 11 s (972 k-points) and 20 s (1,875 k-points) on 16 vCPUs (AMD EPYC).", "r²SCAN single point (8 atoms, 405 k-points): 10 s on 16 vCPUs (AMD EPYC).", "Together these used 11 vCPU-minutes."]}}